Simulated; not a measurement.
{"formula": "Tl2CaPbO6", "space_group": "R3", "property": "electric field gradients and quadrupole couplings", "method": {"name": "r²SCAN", "program": "dft", "known_error": "In our tests on 74 crystals, 83 quadrupole couplings of various elements lay typically 10% from the measured ones, and within 25% four times in five, though small ones can be far off."}, "notes": ["The gradients are for atoms at rest. Vzz is the tensor's principal value of largest size. A coupling is the size of eQVzz/h, for the isotope's tabulated quadrupole moment Q (Stone, IAEA, INDC(NDS)-0833, 2021). A site's number counts its element's sites in the structure's order.", "Spin–orbit coupling is left out, which can move the gradients at and beside Tl and Pb. In our tests it moved some heavy elements' by next to nothing, and Bi's in Bi₂Se₃ by over half.", "We haven't compared a gradient at Tl1, Tl2 and Pb with measurement, so the known error doesn't cover it."], "values": {"sites": {"Tl1": {"Vzz_1e21_V_per_m2": 20.7, "asymmetry": 0.0}, "Tl2": {"Vzz_1e21_V_per_m2": 9.74, "asymmetry": 0.0}, "Ca": {"Vzz_1e21_V_per_m2": 1.39, "asymmetry": 0.0, "isotope": "43Ca", "quadrupole_coupling_size_MHz": 1.37, "highest_NQR_line_MHz": 0.294}, "Pb": {"Vzz_1e21_V_per_m2": 4.61, "asymmetry": 0.0}, "O1": {"Vzz_1e21_V_per_m2": -6.81, "asymmetry": 0.66, "Vzz_axis": "at 77° to its shortest bond (to Tl)", "isotope": "17O", "quadrupole_coupling_size_MHz": 4.21, "highest_NQR_line_MHz": 1.18}, "O2": {"Vzz_1e21_V_per_m2": -8.67, "asymmetry": 0.72, "Vzz_axis": "at 79° to its shortest bond (to Pb)", "isotope": "17O", "quadrupole_coupling_size_MHz": 5.37, "highest_NQR_line_MHz": 1.49}}}, "structure": {"cell": {"a": 5.753, "c": 15.095}, "sites": [["Tl", "3a", 0, 0, 0], ["Tl", "3a", 0, 0, 0.4991], ["Ca", "3a", 0, 0, 0.22], ["Pb", "3a", 0, 0, 0.7141], ["O", "9b", 0.0058, 0.7177, 0.6152], ["O", "9b", 0.0357, 0.3542, 0.7777]], "relaxed_in": "r²SCAN", "starting_structure": "a calculated one from the Alexandria database"}, "ground_state": {"method": "r²SCAN", "program": "dft", "energy_above_hull_meV_per_atom": 18, "magnetic_order": "none"}, "notes_on_the_results": {"notes": ["By Löwdin's projections, O1's p orbital along the axis of Vzz holds 1.77 electrons, and the two across it 1.59 each on average; O2's p orbital along the axis of Vzz holds 1.80 electrons, and the two across it 1.57 each on average. These counts move charge from anions to cations, so they compare only between sites with like neighbours, and to about 0.03 electron. In our tests such counts followed large changes of a gradient, but not always those of about 10%.", "The remaining notes are on the crystal's structure and ground state.", "At its size, the gap in r²SCAN is typically 20 to 40% too narrow, by our tests, and can be under half the real one."]}, "run_times": {"this_property": ["r²SCAN single point with electric field gradients (10 atoms, 320 k-points): 24 s on 4 vCPUs (Intel Xeon).", "r²SCAN single point (10 atoms, 320 k-points): 37 s on 4 vCPUs (Intel Xeon).", "Together these used 4.1 vCPU-minutes."]}}